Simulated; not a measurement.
{"formula": "MnAl6", "space_group": "Cmcm", "property": "vacancy", "of": {"defect": "Mn vacancy", "charge": 0}, "method": {"name": "r²SCAN supercell, relaxed in a fixed cell", "program": "dft", "known_error": "In 25 pure metals the vacancy's energy was 0.3 eV from the measured one on average and up to 1.1 eV off; no alloy or metallic compound was checked, and of magnetic compounds only two oxides, whose O vacancies were 0.3 and 0.9 eV too high."}, "notes": ["It is in an antiferromagnetic supercell of 56 atoms that repeats every 9.9 Å.", "In the compound the chemical potential of Mn is at most its element's, and wherever it is lower, the vacancy costs less by as much.", "The remaining notes are on the crystal's structure and ground state.", "r²SCAN can give a metal moments that are too large, or that the real one lacks, and can choose the wrong order."], "values": {"formation_energy_with_its_atom_put_in_its_element_eV": 1.98, "the_same_with_no_atom_moved_eV": 2.11, "element_as": "antiferromagnetic δ-Mn (space group Im-3m, lower in r²SCAN than its usual form)", "change_of_net_moment_muB": 1.4}, "structure": {"cell": {"a": 7.502, "b": 6.427, "c": 8.816}, "sites": [["Mn", "4c", 0, 0.0382, 0.25], ["Al", "8e", 0.1748, 0, 0], ["Al", "8f", 0, 0.3582, 0.1001], ["Al", "8g", 0.1834, 0.711, 0.25]], "relaxed_in": "r²SCAN", "starting_structure": "a calculated one from the Materials Project"}, "ground_state": {"method": "r²SCAN", "program": "dft", "energy_above_hull_meV_per_atom": 16, "magnetic_order": "antiferromagnetic"}, "notes_on_the_results": {"notes": ["Relaxing moves the nearest atoms: 10 Al by under 0.01 Å on average.", "A learned potential (PET-OMat) gave DFT its first guess, and found no other low minimum by pushing the atoms around this vacancy."]}, "run_times": {"this_property": ["The learned potential PET-OMat, relaxations of a supercell with a vacancy (55 atoms, 1 defect position): 24 s on 16 vCPUs (Intel Xeon).", "r²SCAN relaxation in a fixed cell, 2 runs (3×3×3 k-mesh, spin-polarised, 5 steps): 48 s (55 atoms) and 58 s (56 atoms) on 16 vCPUs (AMD EPYC).", "r²SCAN single point, 3 runs (spin-polarised): from 29 s (14 atoms, 768 k-points) to 2.9 min (55 atoms, 192 k-points) on 16 vCPUs (AMD EPYC), summing to 4.0 min.", "r²SCAN single point (14 atoms, 108 k-points, spin-polarised): 19 s on 4 vCPUs (AMD EPYC).", "Together these used 1.7 vCPU-hours.", "Its runs, timed or not, include those on the perfect crystal, but not any shared ones behind its element's energy."]}}